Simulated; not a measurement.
{"defect": "a dangling bond on Si, backed by three Si (a centre of the Pb family)", "passivant": "F", "place": "0.9 Å into the Si from interface 1, Si(001) under SiO₂", "stack": "SiO₂ on Si(001) (model 3)", "series": ["one dangling bond's passivants (at H106, a dangling bond on Si, backed by three Si (a centre of the Pb family)) in a stack of SiO₂ on Si(001) (model 3), by the passivant", "F on the dangling bonds in a stack of SiO₂ on Si(001) (model 3)", "F, at the dangling bond that H106 leaves in a stack of SiO₂ on Si(001) (model 3), and in stacks of the same bonding, by the channel's share of Ge"], "model": "The clean cell has 208 atoms and is 10.9 × 10.9 Å in the plane. It repeats 18 Å of Si and 12 Å of amorphous SiO₂, with no vacuum. In the plane the Si has r²SCAN's lattice constant (a = 5.444 Å). The film is one small, fully bonded network of about 2.2 g/cm³, which stands in for the glass. The channel's atoms with one, two and three bonds to O number 2, 5 and 2 at interface 1, and 2, 5 and 0 at interface 2. The cell is one of 48 networks that were annealed by switching bonds under a model of springs, with six H atoms on chosen sorts of site. The learned potential PET-MAD relaxed the lowest, and r²SCAN chose among eight for a low energy, a clean gap, a small field in the channel and a usual density. The cell was aged until 47 anneals and pushes with PET-MAD proposed nothing that r²SCAN put 0.01 eV lower. r²SCAN then relaxed its atoms and its period. A real interface has many local structures, and this is only one. The disorder of so small a cell leaves a built-in field of about 0.5 V/nm in the film, in HSE06, which shifts its levels with depth.", "method": "Plane-wave PAW DFT in our DFT code, with waves that fade out about a cutoff of 510 eV and end at 561, the one k-point (¼, ¼, ¼) and 0.01 eV of Gaussian smearing. The meta-GGA r²SCAN and the screened hybrid HSE06 each relaxed all the atoms, at a fixed lattice. The learned potential PET-MAD, which knows no charge, relaxed 10 starts of the bare defect and 40 with the passivant, and proposed their forms. Rough neutral single points, and then the relaxed states' orbitals, suggested which charges could be stable with the Fermi level between about -1.6 and 2.7 eV on HSE06's scale below. No charge past ±4 was tried, nor past ±2 in a cell that differs from the clean one only by an O atom or an added H. r²SCAN relaxed the likeliest forms, and any that were built by rule, with the charge +1, 0 or −1 when bare and 0 with the passivant. In each charge that the passivated one held, it also relaxed any new form among the lowest two that another learned potential found from those forms and 32 or more distortions. For the passivated defect that search had two rounds, whose starts and forms are counted together, repeats included. The second had more and other distortions, and handed up to twice as many forms to r²SCAN. HSE06 relaxed the lowest of them, and further starts. Each charge's lowest state was then solved again with a free spin and a search for lower electronic states. A charge counts only if it stays at the defect, and its periodic images are removed by this study's own solution of Komsa and Pasquarello's model for layered dielectrics. The single points are only of the charges that HSE06 holds. So small a cell can't show a shallow level. A layer's band edges are calculated apart, in the same functional on a k-mesh, and lined up by the potential at its inner atoms. They are the bulk material's, and lack a thin layer's confinement, though a monolayer's are those of the lone sheet. A crystal's have r²SCAN's shift from spin–orbit coupling, which nothing else has, and a glass's lie in the tails of its bands. No energy has vibrations or temperature.", "known_errors": "Against 10 measured activation energies of H₂'s reaction with dangling bonds and of the H's loss, with zero-point terms, HSE06 was 0.35 eV off on average (16% of their size). That missed our marks, but beat predicting no change between like cases. The others' mean misses were: HISS 0.36 eV (17%), r²SCAN 0.39 eV (18%). At the Si and Ge of a channel, its barriers counted from H₂ in the gas were on average 0.33 eV too low (21%), and its energies to free an H atom 0.48 eV too high (18%). Some of the measured barriers count from H₂ dissolved in the oxide, which could move that first error by 0.1 eV (6%) either way. Those are all in Si, SiGe, SiC or SiO₂, and no other material's, passivant's or step's energy was checked. r²SCAN's anharmonic X–H stretches were on average 2.6% from 12 measured ones, some of them on free surfaces. That failed our check, as it did no better between like cases than predicting no change. Against 10 measured levels of dangling bonds at Si and SiC under SiO₂, HSE06 was 0.58 eV off on average (28% of the gap). That failed our check, as it did no better between like cases than predicting no change. On Si its +1/0 levels were on average 0.31 eV too low (28%), and its 0/−1 levels 0.13 eV too high (12%). On SiC those of a C adatom over a second-layer C, which may not be the measured centre, were 2.01 eV too high (62%). Against 46 measured levels of main-group defects in bulk crystals, placed in the middle of such stacks' channels, HSE06 gave a value for 43, and was 0.13 eV off on average (7% of the gap). That missed our marks, but beat predicting no change between like cases. Against 24 measured levels of transition metals placed likewise, HSE06 was 0.18 eV off on average (13% of the gap). That passed our check. Against 9 measured levels in insulators, which are less surely assigned, HSE06 gave a value for 7, and was 0.54 eV off on average (8% of the insulator's calculated gap), mostly too low. That missed our marks, but beat predicting no change between like cases. Against 36 measured valence offsets at insulators, HSE06 was 0.73 eV off on average (36% of their size), mostly too low. That missed our marks, but beat predicting no change between like cases. HSE06's isotropic hyperfine couplings were a median of 22% from 9 measured ones. That missed our marks, but beat predicting no change between like cases. This stack's HSE06 barrier for holes from Si into amorphous SiO₂, as a mean over its interfaces, is 0.69 eV (15%) under the median of 4 laboratories' measurements. This stack's HSE06 barrier for electrons from the valence edge of Si into amorphous SiO₂, as a mean over its interfaces, is 0.55 eV (13%) under the median of 2 laboratories' measurements. A 4×4 k-mesh moved r²SCAN's formation energies of seven defects by up to 0.03 eV (about 1%) in a stack on Si that is 12 Å wide, and a Si vacancy's by 0.18 eV (about 5%) in one of 11 Å. The search for forms had one round unless the method says two, and it can miss a lower one, above all in a glass. After one round, a harder search put some charge over 0.1 eV lower in r²SCAN in 18 of 70 random defects, by 0.55 eV on average (19% of those formation energies) and up to 1.3. After two, a third round did so in 8 of 50 others, by 0.47 eV on average (23% of those formation energies) and up to 1.0. A state with fewer than two unpaired electrons had our DFT code's light search for lower electronic states, and its standard one lowered none of 180 such states. In 139 defects, VASP's r²SCAN levels on the same structures differed by 0.02 eV on average (0.8% of the first layer's HSE06 gap). In 73 cases drawn at random, a wider search from another seed found a passivated form over 0.1 eV lower in r²SCAN for 21, by up to 3.44 eV (74% of its binding energy). In 69 cases, VASP's r²SCAN binding energy on the same structures differed by 0.03 eV on average (0.5%).", "notes": ["The stack was built round an H atom at this site, so a larger passivant may have less room than one that was there as the insulator grew.", "In each charge the search preferred forms in which the passivant stays as a cap on that atom. One with other bonds can be lower.", "The lone interstitial: In HSE06's charge +1 it brings the new bonds Si55–F209 and Si61–F209. In HSE06's charge −1 it brings the new bond Si54–F209.", "Bare: At a level outside the gap of Si, one of the two charges would in time give its carrier to those bands. It stays at the defect here, since this thin cell's gap is wider or its own atoms hold it.", "With the passivant: No other charge was run, as no form had an orbital at the defect that could take one in that range. This cell can't show a shallow level."], "conventions": "Edges, levels and orbitals count from each functional's own valence edge of Si, where that layer comes nearest to the bare defect, though a lone interstitial inside that layer counts from the edge at its own place. A built-in field makes that edge vary with depth, which moves any energy that changes the charge. A binding energy is what it takes to remove the passivant, and a reaction energy is negative where passivation gives energy off. An energy at an edge or at mid-gap has the Fermi level there in Si, and each defect in its lowest held charge. Atoms keep their numbers in the clean stack, added ones follow those, and z runs across the layers. Each near atom is at its periodic image nearest the defect, so a bond may cross the cell's edge. An IAO charge is an atom's charge in our DFT code's intrinsic atomic orbitals.", "band_edges_eV": {"HSE06": {"Si": {"valence": 0.0, "conduction": 1.13}, "amorphous SiO₂": {"valence": -3.42, "conduction": 4.05}}, "HISS": {"Si": {"valence": 0.0, "conduction": 1.41}, "amorphous SiO₂": {"valence": -3.92, "conduction": 4.62}}, "TASK": {"Si": {"valence": 0.0, "conduction": 1.0}, "amorphous SiO₂": {"valence": -3.24, "conduction": 5.26}}, "r²SCAN": {"Si": {"valence": 0.0, "conduction": 0.76}, "amorphous SiO₂": {"valence": -2.85, "conduction": 3.52}}, "G₀W₀ from HSE06, in the bulk crystal, on HSE06's scale, with no like correction to the defect's levels": {"known_error": "G₀W₀'s edges aren't shown to be better than the hybrids'. It has no vertex terms or vibrations, its gap of Si is 1.41 eV, or 26% over the 1.12 measured at room temperature, and a start from r²SCAN made seven crystals' gaps 6 to 15% narrower.", "Si": {"valence": -0.55, "conduction": 0.86}}}, "binding_energy_eV": {"against a free F atom": {"with both in charge 0": {"HSE06": 5.61, "HISS": 5.72, "r²SCAN": 5.75}, "at the valence edge": {"HSE06": 5.61, "HISS": 5.64, "r²SCAN": 5.75}, "at mid-gap": {"HSE06": 5.61, "HISS": 5.72, "r²SCAN": 5.75}, "at the conduction edge": {"HSE06": 5.33, "HISS": 5.51, "r²SCAN": 5.58}}, "against interstitial F, as found at one place 8.1 Å into the Si": {"at the valence edge, where HSE06 gives that the charge +1": {"HSE06": 2.31, "r²SCAN": 2.46}, "at mid-gap, where HSE06 gives that the charge +1": {"HSE06": 2.87, "r²SCAN": 2.84}, "at the conduction edge, where HSE06 gives that the charge −1": {"HSE06": 2.71, "r²SCAN": 2.85}}}, "reaction_energy_at_mid-gap_eV": {"exchanging atoms with F₂ molecules": {"HSE06": -4.84, "HISS": -5.07, "r²SCAN": -4.89}, "from HF, giving off 1/2 H₂": {"HSE06": -1.93, "HISS": -2.03, "r²SCAN": -2.08}}, "effect on the gap of Si": {"bare, it has a deep level in the gap; with the passivant, it is neutral across the gap": ["HSE06", "HISS", "r²SCAN"]}, "lowest_held_charges_as_the_Fermi_level_rises_through_that_gap": {"bare": {"HSE06": ["0", "−1"], "HISS": ["+1", "0", "−1"], "TASK": ["0", "−1"], "r²SCAN": ["0", "−1"]}, "passivated": {"HSE06": ["0"], "HISS": ["0"], "r²SCAN": ["0"]}}, "charge_transition_levels_eV": {"bare": {"+1/0": {"HSE06": -0.01, "HISS": 0.08, "TASK": -0.31, "r²SCAN": -0.15}, "0/−1": {"HSE06": 0.85, "HISS": 1.19, "TASK": 0.57, "r²SCAN": 0.59}}, "passivated": "No deep level was found."}, "agreement_of_the_functionals": {"spread_of_the_binding_energy_at_mid-gap": "0.14 eV, or 2% of HSE06's binding energy", "all_give_the_reaction_with_the_elements_one_sign": true, "all_give_one_effect_on_the_gap": true}, "bare_at_mid-gap_in_HSE06": [{"charge": "0", "net_spin_moment_mu_B": 1, "atoms": [{"atom": "Si100", "bonds_angstrom": {"Si105": 2.3, "Si92": 2.311, "Si93": 2.343}, "bond_angles_degrees": [102.0, 113.5, 113.9], "iao_charge": -0.08, "iao_charge_in_the_clean_stack": 0.04}], "largest_move_of_a_host_atom_angstrom": {"within 5 Å": 0.04, "beyond": 0.02}, "hirshfeld_spins": {"Si100": 0.57}, "hyperfine_couplings_MHz": [{"atom": "Si100", "isotope": "Si-29", "isotropic": -283.9, "principal_values": [-422.6, -215.1, -214.2]}, {"atom": "Si103", "isotope": "Si-29", "isotropic": -29.8, "principal_values": [-42.0, -24.3, -23.2]}, {"atom": "Si84", "isotope": "Si-29", "isotropic": -27.3, "principal_values": [-38.1, -22.2, -21.5]}, {"atom": "Si105", "isotope": "Si-29", "isotropic": 20.3, "principal_values": [10.5, 24.2, 26.2]}], "localised_orbitals": [{"eV": 1.25, "spin": "down", "filling": 0.0, "share_on_the_near_atoms": 0.77, "largest_shares": {"Si100": 0.42}}], "included_correction_for_periodic_images_eV": 0.0}], "passivated_in_HSE06": [{"charge": "0", "net_spin_moment_mu_B": 0, "atoms": [{"atom": "F209", "bonds_angstrom": {"Si100": 1.612}, "iao_charge": -0.54}, {"atom": "Si100", "bonds_angstrom": {"F209": 1.612, "Si105": 2.308, "Si92": 2.327, "Si93": 2.367}, "bond_angles_degrees": [102.1, 107.9, 109.3, 110.6, 112.2, 114.3], "iao_charge": 0.58, "iao_charge_in_the_clean_stack": 0.04}], "new_bonds_angstrom": {"Si100–F209": 1.61}, "largest_move_of_a_host_atom_angstrom": {"within 5 Å": 0.06, "beyond": 0.02}, "included_correction_for_periodic_images_eV": 0.0, "near_atoms_angstrom": {"Si100": [0.49, -0.49, -0.41], "F209": [-0.49, 0.49, 0.41], "Si105": [1.86, -1.57, 1.1], "Si92": [-0.73, -1.91, -1.79], "Si93": [2.04, 0.82, -1.63], "O174": [2.44, -0.27, 1.95], "O107": [-2.51, 1.72, -1.22], "O108": [-1.22, 3.44, -0.06], "O200": [1.26, -2.59, 2.25], "Si82": [0.65, 2.22, -2.92], "Si83": [-2.11, -0.64, -3.17], "Si97": [-2.73, 2.83, -0.06], "Si99": [-1.76, -3.52, -0.42], "O172": [1.13, 1.58, 3.47], "O197": [-3.26, 2.06, 1.25], "Si90": [-0.51, 3.78, -1.55], "Si103": [3.38, -2.96, -0.05], "Si84": [0.75, -3.19, -3.1], "O192": [-2.84, 0.7, 3.44]}}], "higher_forms_with_the_passivant": {"charge 0": {"r²SCAN": [{"eV_higher": 0.57, "net_spin_moment_mu_B": 0, "new_bonds_angstrom": {"Si83–O107": 1.63, "Si89–Si97": 2.29, "Si100–F209": 1.61}, "broken_bonds_angstrom": {"Si83–Si89": 3.09, "Si97–O107": 3.19}}]}}, "run_times": ["r²SCAN relaxation in our DFT code, 22 runs (207 to 209 atoms): 37 to 885 s each on 16 vCPUs (AMD EPYC, AMD EPYC 9755, AMD EPYC 9R45, Intel Xeon, Intel Xeon 6975P-C).", "search of the defect's forms with the learned potential PET-MAD, 5 runs (207 to 209 atoms): 146 to 392 s each on 16 vCPUs (AMD EPYC, Intel Xeon).", "r²SCAN single point with a search for lower states in our DFT code, 5 runs (207 to 208 atoms): 61 to 292 s each on 16 vCPUs (AMD EPYC).", "r²SCAN rough single points on the proposed forms in our DFT code, 6 runs (207 to 209 atoms): 13 to 142 s each on 16 vCPUs (AMD EPYC, Intel Xeon).", "HSE06 relaxation in our DFT code, 2 runs (208 atoms): 12 to 17 s each on one H200.", "HSE06 single point with a search for lower states in our DFT code, 5 runs (207 to 208 atoms): 24 to 36 s each on one H200.", "HSE06 relaxation in our DFT code, 3 runs (207 atoms): 138 to 348 s each on 16 vCPUs (AMD EPYC).", "HISS single point with a search for lower states in our DFT code, 5 runs (207 to 208 atoms): 42 to 53 s each on one H200.", "TASK single point with a search for lower states in our DFT code, 4 runs (207 to 208 atoms): 72 to 153 s each on 16 vCPUs (AMD EPYC).", "relaxations with a learned potential, and not DFT, 6 runs (208 to 209 atoms): 3 to 13 s each on one shared H100.", "r²SCAN relaxation in our DFT code, 8 runs (208 to 209 atoms): 10 to 16 s each on one H100.", "r²SCAN single point with a search for lower states in our DFT code, 3 runs (209 atoms): 10 s each on one H100.", "HSE06 relaxation in our DFT code, 4 runs (209 atoms): 14 to 32 s each on one H100.", "HSE06 single point with a search for lower states in our DFT code, 3 runs (209 atoms): 27 to 31 s each on one H100."]}